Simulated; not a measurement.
{"formula": "CsNa3I4", "space_group": "Cmmm", "property": "Bader charges", "method": {"name": "r²SCAN+rVV10, with Bader's analysis of the density", "program": "our DFT code", "known_error": "In our tests on over 100 crystals, our DFT code's and VASP's mean charges of an element differed by 0.01 e in the median, and by about 0.3 e at most, in perchlorates, where our DFT code's match a calculation with all the electrons."}, "notes": ["A Bader charge is not an oxidation state: in a salt it's usually smaller, and in an alloy it also counts how the atoms share the space.", "Our own script averages the atoms' charges, and gives any maximum of the density on a bond between two like atoms of a non-metal or metalloid to those atoms.", "The values leave out spin–orbit coupling.", "The remaining notes are on the crystal's structure and ground state.", "The gap of a halide in r²SCAN+rVV10 is typically 25 to 35% too narrow, by our tests.", "With spin–orbit coupling a gap in r²SCAN+rVV10 is usually too narrow, so it needn't be nearer the real one than the gap without."], "values": {"mean_charges_e": {"Cs": 0.78, "Na": 0.88, "I": -0.85}, "mean_basin_volumes_Å3": {"Cs": 37.8, "Na": 11.2, "I": 59.8}}, "structure": {"cell": {"a": 9.747, "b": 13.562, "c": 4.702}, "sites": [["Cs", "2a", 0, 0, 0], ["Na", "2b", 0.5, 0, 0], ["Na", "4f", 0.25, 0.25, 0.5], ["I", "4h", 0.2842, 0, 0.5], ["I", "4i", 0, 0.2667, 0]], "relaxed_in": "r²SCAN+rVV10", "starting_structure": "a calculated one from the Alexandria database"}, "ground_state": {"method": "r²SCAN+rVV10", "program": "our DFT code", "energy_above_hull_meV_per_atom": 67, "magnetic_order": "none"}, "run_times": {"this_property": ["Our DFT code, r²SCAN+rVV10 single point with Bader charges (8 atoms, 120 k-points): 36 s on 4 vCPUs (Intel Xeon)."]}}